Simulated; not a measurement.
{"formula": "Rb3MoBr6", "space_group": "P2_1/c", "property": "electric field gradients and quadrupole couplings", "method": {"name": "r²SCAN+U+rVV10 (U = 2.7 eV on Mo)", "program": "dft", "known_error": "In our tests on 74 crystals, none a known magnet or with a U, 83 quadrupole couplings lay typically 10% from the measured ones, but small ones can be far off, and in four salts with nearly degenerate d orbitals Fe's Mössbauer splittings were mostly 1.6 to 3 times too large."}, "notes": ["The gradients are for atoms at rest. Vzz is the tensor's principal value of largest size. A coupling is the size of eQVzz/h, for the isotope's tabulated quadrupole moment Q (Stone, IAEA, INDC(NDS)-0833, 2021). A site's number counts its element's sites in the structure's order.", "The gradients are those of the magnetic state, whose order, uneven filling of the orbitals or slight distortion can give a site a gradient or an asymmetry that the structure's symmetry forbids. Where it makes a site's atoms differ, the largest is given. An NQR line leaves out the hyperfine field of that order, which would split it.", "The remaining notes are on the crystal's structure and ground state.", "r²SCAN+U+rVV10 can choose the wrong magnetic order, or give one to a crystal that really has none."], "caution": "The crystal's structure or ground state is in some doubt; see the notes after the results.", "structure": {"cell": {"a": 7.581, "b": 8.37, "c": 13.59, "beta": 124.07}, "sites": [["Rb", "2a", 0, 0, 0], ["Rb", "4e", 0.2916, 0.0885, 0.7554], ["Mo", "2d", 0.5, 0, 0.5], ["Br", "4e", 0.1717, 0.0299, 0.2796], ["Br", "4e", 0.2581, 0.6586, 0.0488], ["Br", "4e", 0.4048, 0.2259, 0.0555]], "relaxed_in": "r²SCAN+U+rVV10 (U = 2.7 eV on Mo)", "starting_structure": "a calculated one from the Alexandria database"}, "values": {"sites": {"Rb1": {"Vzz_1e21_V_per_m2": 1.47, "asymmetry": 0.23, "isotope": "87Rb", "quadrupole_coupling_size_MHz": 4.73, "highest_NQR_line_MHz": 2.39}, "Rb2": {"Vzz_1e21_V_per_m2": -2.29, "asymmetry": 0.5, "isotope": "87Rb", "quadrupole_coupling_size_MHz": 7.41, "highest_NQR_line_MHz": 3.86}, "Mo": {"Vzz_1e21_V_per_m2": 1.0, "asymmetry": 0.37, "isotope": "95Mo", "quadrupole_coupling_size_MHz": 0.531, "highest_NQR_line_MHz": 0.155}, "Br1": {"Vzz_1e21_V_per_m2": 23.5, "asymmetry": 0.12, "Vzz_axis": "towards a neighbouring Mo", "isotope": "79Br", "quadrupole_coupling_size_MHz": 175, "highest_NQR_line_MHz": 87.9}, "Br2": {"Vzz_1e21_V_per_m2": 23.1, "asymmetry": 0.06, "Vzz_axis": "towards a neighbouring Mo", "isotope": "79Br", "quadrupole_coupling_size_MHz": 173, "highest_NQR_line_MHz": 86.4}, "Br3": {"Vzz_1e21_V_per_m2": 23.9, "asymmetry": 0.16, "Vzz_axis": "towards a neighbouring Mo", "isotope": "79Br", "quadrupole_coupling_size_MHz": 178, "highest_NQR_line_MHz": 89.6}}}, "ground_state": {"method": "r²SCAN+U+rVV10", "program": "dft", "energy_above_hull_meV_per_atom": 14, "magnetic_order": "antiferromagnetic", "kind_of_order_is_decided_in_this_method": false}, "notes_on_the_results": {"notes": ["By Löwdin's projections, Br1's p orbital along the axis of Vzz holds 1.71 electrons, and the two across it 1.94 each on average; Br2's p orbital along the axis of Vzz holds 1.71 electrons, and the two across it 1.94 each on average; Br3's p orbital along the axis of Vzz holds 1.72 electrons, and the two across it 1.94 each on average. These counts move charge from anions to cations, so they compare only between sites with like neighbours, and to about 0.03 electron. In our tests such counts followed large changes of a gradient, but not always those of about 10%.", "The remaining notes are on the crystal's structure and ground state.", "The magnetic order is undecided, since the lowest states are too close to rank with confidence. The spins lie 7.6 Å or more apart and hardly couple, so they would be paramagnetic at all but the lowest temperatures.", "The gap depends on the order: in r²SCAN+U+rVV10 and on the same k-points, another state, with a net moment of 3.0 μB per formula unit, has a gap that is 0.07 eV narrower.", "The gap in r²SCAN+U+rVV10 may be too narrow, but a U on Mo or W can also open a gap in a crystal that is really a metal."]}, "run_times": {"this_property": ["r²SCAN+U+rVV10 single point with electric field gradients (20 atoms, 60 k-points, spin-polarised): 82 s on 16 vCPUs (Intel Xeon).", "r²SCAN+U+rVV10 single point (20 atoms, 60 k-points, spin-polarised): 71 s on 16 vCPUs (Intel Xeon).", "Together these used 41 vCPU-minutes."]}}